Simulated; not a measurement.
{"step": "Ru(cymene)* + O* → Ru(cyclo[C(CH(CH3)2)CHCHC(CH2)CHCH])* + OH*", "abbreviations": {"cymene": "p-cymene, C10H14"}, "face": "Ru(0001)", "about": "Part of a network of reactions for the thermal atomic layer deposition of Ru on itself. The slab was cut from the crystal at rev-vdW-DF2's lattice (a = 2.711, c = 4.276 Å), and is 6.4 Å thick, with its lowest 50% of atoms held. In rev-vdW-DF2's tests of this slab with Cl, CO and an adatom, a finer k-mesh than the energies' moved an energy of adsorption by up to 0.01 eV (0.5%), a wider cell (where the site was the same) by 0.01 eV (0.6%), and more held layers by 0.07 eV (3.3%), where the percentages are of those energies' mean size.", "method": "Plane-wave PAW DFT in our DFT code. rev-vdW-DF2 made the structures and vibrations, from starts that learned potentials proposed, and r²SCAN+rVV10, optB88-vdW and RPBE are single points on those structures. optB88-vdW is close kin to rev-vdW-DF2, so their agreement shows little, and RPBE has no dispersion, so it binds large fragments too weakly. A star marks what is adsorbed. Each fragment is alone in its cell on a clean face, where a film that grows is crowded and rough. Energies are electronic, with no zero-point energy unless they say so. The slab is Ru100, with its lowest 50 atoms held, in a cell of 1.59 nm² by 25 Å, with a dipole correction. Its k-mesh is 2×2 shifted for structures and 3×3 shifted for energies, which are extrapolated from a Gaussian smearing of 0.2 eV. Each energy had a search for lower electronic states. rev-vdW-DF2's also tested for a magnet, and the other methods have spin only where it found one. Wavenumbers are with the slab held still, so by the reduced mass the stretch of a bond to one of its atoms is too low, by up to about half where that atom is much the lighter. Reactants and products are each at their lowest found, and apart, from runs that aren't among those timed here. Atoms count as bonded within 1.22 times the sum of their covalent radii plus 0.1 Å, and hollows of different stacking aren't told apart.", "search": "The learned potential PET-MAD began 18 scans and 40 guesses with the bonds half made, and refined the lowest, which it also tried at 24 other places. Another learned potential climbed from 32 copies of the lowest tops. DFT tried 4 of the lowest paths, and a lower one may exist. Moves between sites and conformers are taken to be faster than the step. One calculator jumped between all these structures, which is the likely cause of any warning on its trajectory's energy.", "known_errors": ["Against 15 barriers of small molecules on Ru, Rh, Ir and NiAl, derived from measurements (three are those of functionals that match molecular beams, one of them RPBE), the mean absolute error was 0.41 eV (46% of the mean size) in rev-vdW-DF2, 0.50 (55%) in r²SCAN+rVV10, 0.35 (39%) in optB88-vdW and 0.16 (18%) in RPBE. On average rev-vdW-DF2 put the 7 from the gas 0.56 eV (77%) too low, the 5 splittings on the surface 0.29 eV (31%) too low and the 3 recombinations 0.28 eV (22%) too high. In rev-vdW-DF2, 29 differences between them of over 0.2 eV (0.87 on average) were 58% off, and 86% had the right sign. So rev-vdW-DF2 missed our pass mark (0.2 eV and 25%, with differences under 50% off and 85% right in sign). RPBE met it. Trends between faces are barely tested. No measured case had a halogen, a precursor or a large ligand, or was on Mo or a silicide.", "In all 26 whole reactions that were checked against tabulated enthalpies (of metal halides, carbonyls and RuO₄), all four methods put the way from the gaseous precursor to the film too far uphill, by a mean 1.6 to 1.9 eV a molecule (47% to 57% of the mean size). Their spread doesn't show this error, and how it's shared among the steps is unknown.", "A random 162 steps were searched again on PET-MAD alone, about three times as hard and from another seed. In rev-vdW-DF2 its top was over 0.1 eV lower (about 14% of a typical barrier) in 24, and that much higher in 11. Only 10 of the lower ones were converged saddles that lead to the products, and those were at most 0.5 eV lower.", "As a test of the program alone, VASP made r²SCAN+rVV10 single points on the same structures for 1099 steps of smaller fragments without spin. Its barriers differed from our DFT code's by a mean 0.004 eV (0.6% of their mean size), and by at most 0.03."], "outcome": "On the lowest proposed path DFT found no saddle, and its products relaxed straight back to the reactants. The path may rise further, so the barrier is a lower bound for it. The top is no stationary point: DFT relaxed it with its reacting coordinates held where PET-MAD's path was highest, and with springs on any other bond within the adsorbate that was about to part.", "top_above_the_reactants_eV": {"rev-vdW-DF2": 1.47, "r²SCAN+rVV10": 1.6, "optB88-vdW": 1.49, "RPBE": 1.48, "range": "0.13 eV, 9% of their mean size (0.13 eV without RPBE)"}, "reaction_energy_eV": {"rev-vdW-DF2": 0.24, "r²SCAN+rVV10": 0.16, "optB88-vdW": 0.5, "RPBE": 1.28, "range": "1.12 eV, 206% of their mean size (0.34 eV without RPBE)", "signs": "agree"}, "rates": {"about": "By transition-state theory, at kT/h over the highest in free energy of the top and the two sides, with no tunnelling, diffusion or count of equivalent paths. Where two fragments meet, a constant is per site, and is to be multiplied by both coverages. The adsorbate's atoms vibrate harmonically on a rigid slab, with imaginary modes and those under 50 cm⁻¹ raised to that, which understates the entropy of what is loosely bound.", "°C": [200, 300, 400], "forward": {"rev-vdW-DF2_zero_point_change_to_the_top_eV": -0.14, "rev-vdW-DF2_prefactor_over_the_top_at_300_°C_per_s": "1.9e+12", "log10_rate_constant_per_s": {"rev-vdW-DF2": [-1.9, 0.6, 2.4], "r²SCAN+rVV10": [-3.3, -0.5, 1.4], "optB88-vdW": [-2.1, 0.4, 2.2], "RPBE": [-2.0, 0.5, 2.3], "range": [1.4, 1.1, 1.0], "range_without_RPBE": [1.4, 1.1, 1.0]}}, "backward": {"rev-vdW-DF2_zero_point_change_to_the_top_eV": 0.03, "rev-vdW-DF2_prefactor_over_the_top_at_300_°C_per_s": "1.3e+13", "log10_rate_constant_per_s": {"rev-vdW-DF2": [-0.2, 2.1, 3.7], "r²SCAN+rVV10": [-2.4, 0.3, 2.2], "optB88-vdW": [2.3, 4.2, 5.5], "RPBE": [10.8, 11.2, 11.4], "range": [13.2, 10.9, 9.2], "range_without_RPBE": [4.7, 3.9, 3.3]}}}, "in_rev-vdW-DF2": {"apart": {"Ru(cymene)*": "Ru to 3 Ru", "O*": "O to 3 Ru", "Ru(cyclo[C(CH(CH3)2)CHCHC(CH2)CHCH])*": "Ru to 3 Ru; C to 1 Ru (×5)", "OH*": "O to 3 Ru"}, "along_the_path": {"before": {"eV_against_the_top_on_the_structures_mesh": -1.05, "parting_C2–H3_Å": 1.1, "forming_H3–O26_Å": 2.32, "bonded": "Ru to 3 Ru; O to 3 Ru"}, "top": {"eV_against_the_top_on_the_structures_mesh": 0.0, "parting_C2–H3_Å": 1.58, "forming_H3–O26_Å": 1.09, "bonded": "Ru to 3 Ru; O to 3 Ru"}}, "at_the_top": {"bonds_to_the_slab_Å": {"Ru1–Ru(s)": [2.41, 2.5, 2.51], "O26–Ru(s)": [2.11, 2.13, 2.17]}, "own_bonds_Å": {"Ru1–C6": 2.52, "C2–C6": 1.41, "Ru1–C7": 2.31, "C6–C7": 1.44, "Ru1–C9": 2.28, "C7–C9": 1.41, "Ru1–C11": 2.31, "C9–C11": 1.43, "C11–C12": 1.52, "C12–C14": 1.54, "C12–C18": 1.53, "Ru1–C22": 2.29, "C11–C22": 1.42, "Ru1–C24": 2.31, "C6–C24": 1.45, "C22–C24": 1.42}, "bader_charge_e": -0.47, "bader_charges_e": {"Ru1": 0.24, "C2": -0.15, "C6": -0.01, "C7": -0.1, "C9": -0.08, "C11": -0.06, "C12": 0.08, "C14": 0.03, "C18": 0.01, "C22": -0.08, "C24": -0.1, "O26": -1.02}, "work_function_eV": {"clean": 5.29, "with_it": 4.41}, "d_band_centre_of_the_bonded_atoms_when_clean_eV": -1.46, "largest_move_of_a_slab_atom_Å": 0.15, "wavenumbers_cm-1": "476i 33 50 60 68 80 93 133 148 197 218 242 251 258 273 283 295 324 348 392 396 429 437 501 554 563 575 611 673 691 800 823 838 872 902 916 917 943 954 979 983 1042 1056 1080 1106 1124 1149 1194 1223 1263 1271 1302 1338 1350 1368 1375 1401 1424 1427 1435 1440 1448 1454 1489 1612 2873 2893 2942 2969 3005 3010 3017 3028 3081 3085 3092 3109 3116", "structure_Å": "Ru1 0.00 0.00 1.84; C2 0.65 -2.92 3.95; H3 1.04 -3.46 2.52; H4 1.63 -3.14 4.38; H5 -0.15 -3.62 4.18; C6 0.32 -1.56 3.80; C7 1.31 -0.52 3.67; H8 2.36 -0.81 3.63; C9 0.98 0.85 3.71; H10 1.79 1.59 3.68; C11 -0.37 1.29 3.72; C12 -0.78 2.75 3.82; H13 -1.50 2.94 3.01; C14 -1.50 2.99 5.16; H15 -0.82 2.80 6.01; H16 -1.84 4.03 5.22; H17 -2.37 2.34 5.28; C18 0.38 3.73 3.66; H19 1.10 3.65 4.49; H20 0.93 3.56 2.71; H21 0.01 4.76 3.64; C22 -1.37 0.28 3.65; H23 -2.42 0.57 3.56; C24 -1.03 -1.09 3.59; H25 -1.83 -1.83 3.49; O26 1.26 -3.80 1.50; Ru(s) -0.09 1.75 0.04; Ru(s) 1.42 -0.74 0.04; Ru(s) -1.56 -0.77 0.04; Ru(s) 2.62 -3.07 0.04; Ru(s) 1.28 -5.40 0.03; Ru(s) -0.06 -3.09 0.03"}}, "notes": ["Whatever has over nine atoms other than H is in a wider cell than the rest. Each energy is taken against its own cell's clean slab."], "doubts": ["Some of these results are doubtful; see the notes after them."], "notes_on_the_results": {"doubts": ["Ru(cyclo[C(CH(CH3)2)CHCHC(CH2)CHCH])* has a ring that lies on the slab, and holds its Ru by only one carbon, so it's well on the way to splitting."]}, "run_times": ["a search for a fragment's poses with the learned potential PET-MAD (125 atoms): 453 s on 16 vCPUs (AMD EPYC).", "a search for a step's saddles with the learned potential PET-MAD (126 atoms): 1,331 s on 16 vCPUs (AMD EPYC).", "rev-vdW-DF2 search for a saddle and its ends in our DFT code, with the learned potential PET-MAD choosing the steps, 2 runs (126 atoms): 554 to 3,042 s each on 16 vCPUs (AMD EPYC).", "rev-vdW-DF2 relaxation of a slab in our DFT code (100 atoms): 82 s on 16 vCPUs (AMD EPYC).", "rev-vdW-DF2 single point on a slab in our DFT code, with a search for lower electronic states, 3 runs (100 to 126 atoms): 47 to 1,193 s each on 16 vCPUs (AMD EPYC).", "r²SCAN+rVV10 single point on a slab in our DFT code, with a search for lower electronic states, 2 runs (100 to 126 atoms): 266 to 528 s each on 16 vCPUs (AMD EPYC).", "optB88-vdW single point on a slab in our DFT code, with a search for lower electronic states, 2 runs (100 to 126 atoms): 78 to 228 s each on 16 vCPUs (AMD EPYC).", "RPBE single point on a slab in our DFT code, with a search for lower electronic states, 2 runs (100 to 126 atoms): 54 to 134 s each on 16 vCPUs (AMD EPYC).", "searches for saddles and their ends with a learned potential, and not DFT (126 atoms): 20 s on one shared H100.", "rev-vdW-DF2 force constants of an adsorbate by finite differences in our DFT code, 5 runs (126 atoms): 1,307 to 1,770 s each on 16 vCPUs (AMD EPYC)."]}